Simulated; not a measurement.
{"formula": "Ag7AsS6", "space_group": "P2_13", "property": "an insulator's quasiparticle gap, with spin–orbit coupling", "method": {"name": "G₀W₀ with spin–orbit coupling, starting from the crystal as relaxed in r²SCAN", "program": "dft", "run_in": "G₀W₀ with spin–orbit coupling", "as_run": ["G₀W₀ from r²SCAN, by the DFT code, on the structure that r²SCAN relaxed in the DFT code, with the screening's full dependence on frequency and without phonons. Each band edge is then moved as spin–orbit coupling moves it in r²SCAN."], "by_quantity": ["band gap, least direct gap: G₀W₀ from r²SCAN, plus r²SCAN's shift by spin–orbit coupling"], "in_general": "One step of many-body perturbation theory corrects the band edges, usually r²SCAN's. With elements beyond Ni, each then moves as spin–orbit coupling moves it in r²SCAN. Excitons and phonons are left out. On 23 heavy-atom crystals it missed measured gaps by 0.2 eV on average and 0.9 at worst, mostly too wide. Beyond those, CsF's was 0.8 too narrow. Those tests extrapolated the basis, where this calculation takes the DFT code's correction for it, and their errors needn't hold where compact d or f levels form a band edge. The DFT code calculates the quasiparticle levels, and r²SCAN's with and without the coupling. Our own scripts extrapolate the first in k-points, apply the DFT code's correction for the incomplete basis, interpolate them onto the crystal's denser bands, and add the coupling's effect.", "caveats": ["No parameter was fitted to measurement, but r²SCAN is G₀W₀'s usual start here because it came nearest to measured gaps in tests, which may have included this crystal."]}, "notes": ["G₀W₀ from r²SCAN, by the DFT code, on the structure that r²SCAN relaxed in the DFT code, with the screening's full dependence on frequency and without phonons. Each band edge is then moved as spin–orbit coupling moves it in r²SCAN."], "caution": "Some of these results are doubtful; see the notes after them.", "structure": {"cell": {"a": 10.51}, "sites": [["Ag", "4a", 0.349, 0.349, 0.349], ["Ag", "12b", 0.0126, 0.2792, 0.0097], ["Ag", "12b", 0.0742, 0.8998, 0.7353], ["As", "4a", 0.7482, 0.7482, 0.7482], ["S", "4a", 0.217, 0.217, 0.217], ["S", "4a", 0.4819, 0.4819, 0.4819], ["S", "4a", 0.8691, 0.8691, 0.8691], ["S", "12b", 0.1294, 0.1219, 0.8631]], "relaxed_in": "r²SCAN", "starting_structure": "a measured one from the Crystallography Open Database"}, "values": {"band_gap_by_G₀W₀_plus_r²SCAN's_shift_by_spin–orbit_coupling_in_eV": 1.63, "least_direct_gap_by_G₀W₀_plus_r²SCAN's_shift_by_spin–orbit_coupling_in_eV": 1.63, "excess_of_the_least_direct_gap_over_the_band_gap_by_G₀W₀_plus_r²SCAN's_shift_by_spin–orbit_coupling_in_eV": 0}, "notes_on_the_results": {"notes": ["Band gap in G₀W₀, with spin–orbit coupling: 1.63 eV, direct, at Γ. Without the coupling the band gap is 1.68 eV. The steps and the error that follow are of that gap.", "In r²SCAN, G₀W₀'s two edge states lie 0.83 eV apart. With bare exact exchange in place of r²SCAN's exchange and correlation they would lie 7.3 eV apart, so screening takes back 5.6 eV. The quasiparticles' weights Z are 0.75 at the top and 0.77 at the bottom.", "Convergence: 8 k-points, with the screening and the empty bands cut off at 100 eV, give an unconverged 1.42 eV between the final edge states. Extrapolating the mesh, from 4 and 8 points, changes that by +0.05 eV. The DFT code's own correction for the incomplete basis, taken from two further runs on that finer mesh, one without it and one with it and with the program's own choice of bands and screening cutoff, changes those states' separation by +0.21 eV. The numerical error is about ±0.25 eV, mostly from the basis. That error's share from the basis isn't measured for this crystal, but is taken as 40% of the correction, and at least 0.25 eV.", "The compact d levels of Ag converge very slowly with the basis in GW, so where they form a band edge, the gap rests on the DFT code's correction for that basis, and may be off by a few tenths of an eV."], "on_the_method": {"caveats": ["The compact d levels of Ag converge very slowly with the basis in GW, so where they form a band edge, the gap rests on the DFT code's correction for that basis, and may be off by a few tenths of an eV.", "The numerical error is about ±0.25 eV, mostly from the basis. That error's share from the basis isn't measured for this crystal, but is taken as 40% of the correction, and at least 0.25 eV."], "uncertainty_of_the_calculation": {"band gap": "0.25 eV"}}}, "run_times": {"this_calculation": ["G₀W₀@r²SCAN quasiparticle energies with their ground state, 2 runs (56 atoms, 3,004 bands, 100 eV screening cutoff): 1.8 min (4 k-points) and 2.1 min (2×2×2 k-mesh) on 60 vCPUs (AMD EPYC).", "G₀W₀@r²SCAN quasiparticle energies without the basis correction, with their ground state (56 atoms, 2×2×2 k-mesh, 3,004 bands, 100 eV screening cutoff): 4.2 min on 60 vCPUs (Intel Xeon).", "G₀W₀@r²SCAN quasiparticle energies with the basis correction, with their ground state (56 atoms, 2×2×2 k-mesh, 1,838 bands, 100 eV screening cutoff): 4.0 min on 60 vCPUs (Intel Xeon).", "r²SCAN+SOC single point with band energies (56 atoms, 3×3×3 k-mesh, with a search for the band edges over many further k-points): 2.6 min on 16 vCPUs (AMD EPYC).", "Together these used 13 vCPU-hours."]}}